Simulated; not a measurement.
{"formula": "CaCuAu4Zn2", "space_group": "R-3m", "property": "plasma frequency and Fermi velocity", "method": {"name": "r²SCAN", "program": "The DFT code and BoltzTraP2 26.3.1", "known_error": "In our tests on 28 metals, its plasma frequencies missed the measured ones by 13% in the median and were mostly too high, most of all in the magnets Fe and FeSn, at 1.7 and 2.6 times the measured."}, "notes": ["BoltzTraP2 interpolated the bands from 144 irreducible k-points. The sums over the Fermi surface are at 300 K, without spin–orbit coupling. The plasma frequency is Drude's, unscreened. All electrons are taken to have one mean free path λ, which isn't calculated. Correlations that make electrons heavier are left out."], "structure": {"cell": {"a": 4.388, "c": 26.05}, "sites": [["Ca", "3a", 0, 0, 0], ["Cu", "3b", 0, 0, 0.5], ["Au", "6c", 0, 0, 0.1321], ["Au", "6c", 0, 0, 0.4008], ["Zn", "6c", 0, 0, 0.2393]], "relaxed_in": "r²SCAN", "starting_structure": "a calculated one from the Alexandria database"}, "values": {"plasma_frequency_eV": 5.94, "rms_fermi_velocity_1e5_m_per_s": 8.63, "resistivity_times_mean_free_path_1e-16_ohm_m2": 13.0, "lowest_plasma_frequency_eV": 3.91, "highest_plasma_frequency_eV": 6.73, "resistivity_times_mean_free_path_along_best_axis_1e-16_ohm_m2": 10.3, "resistivity_times_mean_free_path_along_worst_axis_1e-16_ohm_m2": 27.1}, "ground_state": {"method": "r²SCAN", "program": "dft", "energy_above_hull_meV_per_atom": 88, "magnetic_order": "none"}, "notes_on_the_results": {"notes": ["The plasma frequency is 6.73 eV in the ab plane and 3.91 along c, with a root mean square of 5.94. On their own k-mesh, these sums have 0.33 states per eV and atom at the Fermi level.", "The resistivity times λ is 10.3 × 10⁻¹⁶ Ω m² in the ab plane and 27.1 along c, with a harmonic mean of 13.0."]}, "run_times": {"this_property": ["r²SCAN single point with band energies, 2 runs (8 atoms, 392 k-points): 29 s (bands at 66 k-points) and 58 s (bands at 144 k-points) on 4 vCPUs (Intel Xeon).", "r²SCAN single point with band energies (8 atoms, 392 k-points, bands at 320 k-points): 17 s on 16 vCPUs (Intel Xeon).", "BoltzTraP2, band interpolation and Boltzmann transport, 2 runs (8 atoms, 5 bands): 15 s (66 irreducible k-points) and 18 s (144 irreducible k-points) on 4 vCPUs (AMD EPYC).", "Together these used 13 vCPU-minutes."]}}